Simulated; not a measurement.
{"formula": "Sr2CoAuN", "space_group": "P4/mmm", "property": "relaxed structure and formation energy", "method": {"name": "r²SCAN", "program": "dft", "known_error": "On magnetic metals in our tests, it missed measured formation enthalpies by 0.08 eV per atom and volumes by 2% on average. Its competing phases and elements may have used any of our builds. Put on one zero, their energies agreed within 0.13 meV per atom in nine of ten, but about one magnetic run in fifty ended in another state."}, "notes": ["A learned potential took the relaxation's first steps, and DFT finished it. No distortion of lower symmetry was looked for, except any that an order of spins or orbitals brings, so the crystal may be unstable against one.", "The values with spin–orbit coupling rest on a further run, with no atom moved and the spins started along c. All the others leave it out.", "The hull is built from a list of measured and predicted phases of these elements, in the same method. Most of those were relaxed by a learned potential and then loosely by DFT, which in a few left the potential's cell as it was.", "In our tests the cohesive energies of 22 transition metals missed by 0.4 eV per atom on average, and a compound carries its elements' errors in proportion.", "The states at the Fermi level are averaged over about 0.1 eV.", "Our list of phases has no other structure of this formula, so none was compared.", "r²SCAN can give a metal moments that are too large, or that the real one lacks, and can choose the wrong order."], "values": {"formation_energy_eV_per_atom": -0.651, "energy_above_hull_meV_per_atom": 35, "cohesive_energy_eV_per_atom": 3.96, "band_gap_eV": 0.0, "states_at_fermi_level_per_eV_per_atom": 0.43, "unenhanced_sommerfeld_coefficient_mJ_per_K2_per_mol_of_atoms": 1.02, "density_g_per_cm3": 7.09, "volume_Å3_per_atom": 20.86, "magnetic_order": "antiferromagnetic", "kind_of_order_is_decided_in_this_method": true, "net_moment_μB_per_formula_unit": 0.0, "formation_energy_with_spin_orbit_eV_per_atom": -0.645, "band_gap_with_spin_orbit_eV": 0.0, "states_at_fermi_level_with_spin_orbit_per_eV_per_atom": 0.42, "dimensions_of_bonding": 3, "is_polar": false, "nearest_neighbours_Å": {"Co–N": 1.79, "Sr–N": 2.7, "Sr–Au": 3.24}, "neighbours": {"Sr": "2 N at 2.70 Å (180° apart), 4 Co at 3.24 Å and 4 Au at 3.24 Å", "Co": "2 N at 1.79 Å (180° apart) and 8 Sr at 3.24 Å", "Au": "8 Sr at 3.24 Å and 2 Au at 3.57 Å", "N": "2 Co at 1.79 Å (180° apart) and 4 Sr at 2.70 Å [NCo₂Sr₄ octahedron]"}, "shortest_distances_of_other_pairs_Å": {"Sr–Sr": 3.57, "Co–Co": 3.57, "Co–Au": 3.82}, "lowest_mixture_of_other_formulas": [{"formula": "SrCoN", "space_group": "P4/mmm", "share_of_atoms": 0.6, "formation_energy_eV_per_atom": -0.595, "structure_is_from": "our own calculations"}, {"formula": "SrAu", "space_group": "P2_1/m", "share_of_atoms": 0.4, "formation_energy_eV_per_atom": -0.822, "structure_is_from": "the Materials Project"}], "energy_above_that_mixture_meV_per_atom": 35}, "structure": {"cell": {"a": 5.404, "c": 3.571}, "sites": [["Sr", "2e", 0, 0.5, 0.5], ["Co", "1a", 0, 0, 0], ["Au", "1c", 0.5, 0.5, 0], ["N", "1b", 0, 0, 0.5]], "relaxed_in": "r²SCAN", "before_relaxation": {"source": "a calculated one from the Open Quantum Materials Database", "space_group": "P4/mmm", "cell": {"a": 5.413, "c": 3.55}, "sites": [["Sr", "2e", 0, 0.5, 0.5], ["Co", "1a", 0, 0, 0], ["Au", "1c", 0.5, 0.5, 0], ["N", "1b", 0, 0, 0.5]]}}, "notes_on_the_results": {"notes": ["The formation energy is relative to fcc Sr (ferromagnetic in r²SCAN, unlike the real metal; the moments lower that metal by about 8 meV per Sr atom), ferromagnetic fcc Co (lower in r²SCAN than its usual form), fcc Au and N₂ molecules."]}, "run_times": {"relaxation_and_ground_state": ["The learned potential PET-OMat, first guess at the structure, which DFT may not use (5 atoms): 11 s on 4 vCPUs (Intel Xeon).", "r²SCAN single point, 16 runs: from 6 s (5 atoms, 400 k-points, light settings) to 32 s (10 atoms, 216 k-points, spin-polarised, light settings) on 4 vCPUs (AMD EPYC), summing to 4.2 min.", "r²SCAN single point, 4 runs (spin-polarised): from 9 s (10 atoms, 512 k-points) to 17 s (20 atoms, 128 k-points, light settings) on 16 vCPUs (AMD EPYC), summing to 57 s.", "r²SCAN relaxation, 3 runs (5 atoms, 350 k-points, spin-polarised): from 18 s to 20 s (both of those: 4 steps) on 4 vCPUs (AMD EPYC), summing to 57 s.", "r²SCAN relaxation, 3 runs (spin-polarised): from 12 s (10 atoms, 192 k-points, 5 steps) to 31 s (20 atoms, 100 k-points, 5 steps) on 16 vCPUs (AMD EPYC), summing to 56 s.", "r²SCAN single point with band energies (10 atoms, 512 k-points, bands at 123 k-points, spin-polarised): 21 s on 16 vCPUs (AMD EPYC).", "r²SCAN single point with density of states (10 atoms, 108 k-points, 864-point k-mesh for the density of states, spin-polarised): 13 s on 16 vCPUs (AMD EPYC).", "r²SCAN+SOC single point with density of states (10 atoms, 108 k-points, 864-point k-mesh for the density of states): 44 s on 16 vCPUs (AMD EPYC).", "Together these used 72 vCPU-minutes."]}}